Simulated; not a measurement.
{"formula": "SrZrPt", "space_group": "P4/nmm", "property": "orbital make-up of the electronic states", "method": {"name": "r²SCAN, with Löwdin's projections of the states", "program": "our DFT code", "known_error": "In our tests on 61 crystals, our DFT code and VASP agreed within 0.05 eV on a centre and 1 point on a share nine times in ten, but another choice of orbitals often changes a share by 10 to 60% of itself, and typically moves a centre by 0.1 eV, or by 0.3 for an early metal's d and 0.7 for a metal's p."}, "notes": ["Our DFT code projects the states on free atoms' orbitals, made orthogonal by Löwdin's method, and our own script averages over energy, so counts and shares are approximate.", "A shell's centre is the mean energy of the middle 80% of its filled states, over all its element's atoms, and its marks are the means around their 10% and 90% points. Its count includes its share of the bonds, so a formally empty shell has one too.", "Energies are from the Fermi level, and states are counted down to −12 eV, or −17 for Zr 4d. A shell may have gaps between its marks, so its centre is a mean and needn't be a level. Weight in a distant band can pull a mark far out, and the centre too.", "Densities of states are of both spins, and are converged to about 5%, except beside narrow peaks and in dips. Those at the Fermi level are averaged over about 0.1 eV, so beside a steep edge they take in its tail.", "The rest of the states lies in shells that aren't named, such as most elements' outer s, or in no orbital, as between the atoms. Most metals' empty p shells aren't projected on, so their neighbours' counts and shares take in part of that weight.", "The empty d shell of Sr is projected on for the shares, and not for the counts.", "The d shell of Sr is wide enough to take in part of the neighbours' states, so its weight at the Fermi level can be too high.", "These states are calculated without spin–orbit coupling, which would split Pt 5d."], "values": {"filled_shells": {"Zr 4d": {"electrons_per_atom": 3.2, "centre_eV": -2.23, "lower_mark_eV": -4.5, "upper_mark_eV": -0.2}, "Pt 5d": {"electrons_per_atom": 9.0, "centre_eV": -3.85, "lower_mark_eV": -4.4, "upper_mark_eV": -3.2}}, "states_at_the_fermi_level_per_eV_per_atom": 0.78, "mean_states_per_eV_per_atom_in_ranges_from_the_fermi_level": {"−1.5 to 0 eV": 0.67, "−0.3 to 0 eV": 0.99, "0 to 0.3 eV": 0.83, "0 to 1.5 eV": 0.77}, "shares_at_the_fermi_level_percent": {"Zr 4d": 44, "Sr 4d": 28, "Pt 5d": 6, "the rest": 23}, "states_at_the_fermi_level_per_eV_per_atom_of_its_element": {"Sr 4d": 0.66, "Zr 4d": 1.02, "Pt 5d": 0.13}}, "structure": {"origin_choice": 2, "cell": {"a": 4.76, "c": 7.298}, "sites": [["Sr", "2c", 0.25, 0.25, 0.3687], ["Zr", "2a", 0.75, 0.25, 0], ["Pt", "2c", 0.25, 0.25, 0.8253]], "relaxed_in": "r²SCAN", "starting_structure": "a calculated one from the Alexandria database"}, "ground_state": {"method": "r²SCAN", "program": "our DFT code", "energy_above_hull_meV_per_atom": 25, "magnetic_order": "none"}, "notes_on_the_results": {"notes": ["Within 1.5 eV of the Fermi level the density of states, per eV and atom and averaged over about 0.1 eV, is highest (2.17) at +1.40 eV. Within 1.5 eV of the Fermi level it is lowest (0.17) at +1.00 eV."]}, "run_times": {"this_property": ["Our DFT code, r²SCAN single point with density of states, 2 runs (6 atoms, 320 k-points, 1,764-point k-mesh for the density of states): 31 to 36 s each on 4 vCPUs (AMD EPYC).", "Of these, the runs added for the analysis of the shells (methods run: r²SCAN) used 2.4 vCPU-minutes.", "Of these, the runs added for the analysis of the Fermi level (methods run: r²SCAN) used 2.1 vCPU-minutes.", "A calculation may also rest on runs that weren't added for it."]}}